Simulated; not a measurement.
{"material": "amorphous SiO₂/largely crystalline HfO₂ with an oxide layer of 50% Rb and 50% Tb", "family": "dipole layers between amorphous silica and largely crystalline hafnia", "design": {"dopant": "Rb", "codopant": "Tb", "share": 50}, "added_cations_1e14_per_cm2": {"Rb": 3.63, "Tb": 3.63}, "method": "Learned potentials made this structure. NEP89 quenched the two films, and PET-MAD relaxed them, and then, with every mass set to 25 u, melted the middle of the stack at 5000 K, held it at 3200 K for 4.5 ps, cooled it to 1400 K in 9 ps and then to 100 K, and relaxed it. r²SCAN in our DFT code at 500 eV (PAW, Γ point, dipole correction) then relaxed it for up to 12 steps, towards 0.12 eV/Å. Atoms tagged 0 stayed where the potentials put them, and those tagged 2 moved as one body. The undoped stacks' and crystalline oxides' values were calculated beforehand in our DFT code, with the same PAW files. A threshold shift is the vacuum step of a blank, which is the same stack with a layer of HfO₂, less this stack's. The learned potential is poor for open 4f shells, so it melted Y in place of Tb, and only the DFT relaxation tells the two apart. There Tb is trivalent, with its 4f electrons held in the core, so their levels are left out of the gap.", "check_against_measurements": "This method missed its check: for six elements, differences between mean shifts were 0.32 V off, where 0.25 was allowed and predicting no change gives 0.44. That supports a large change's direction, and not its size. The other quantities are unchecked. No measured shift was compared for Rb. No measured shift was compared for Tb.", "limits": "There is no silicon channel, gate metal or fixed charge, and the layer was put at the interface by hand. The potentials have no explicit long-range electrostatics. PET-MAD's energies favour large dipoles more than r²SCAN's do, so it probably exaggerates differences between layers. The slab's free faces can set its gap. The melt's height is fixed by an assumed volume for each oxide, which the added thickness mostly repeats.", "note": "This is one small glass. Its step scatters from glass to glass by 0.6 to 1.2 V, depending on the layer, so only the mean of many is a prediction. A state's shares are as our DFT code divides it among the atoms, and another division would give other shares.", "caution": "Some of these results are doubtful; see the notes after them.", "zero_of_the_shifts": "The blank only adds HfO₂ to HfO₂, which should shift nothing, yet its vacuum step lies 0.26 ± 0.05 V from that of the stack with no layer, for an unknown cause. So the zero of these shifts is unsure by about that much, and those from the blank were mostly more negative than the measured ones.", "threshold_shift_of_all_cells_V": {"mean": -1.155, "standard_error": 0.095, "cells": 125, "mean_from_the_stack_with_no_layer": -0.887}, "r2SCAN": {"vacuum_step_hafnia_less_silica_eV": -0.025, "slab_gap_eV": 3.988, "highest_filled_state_shares": {"Si": 0.04, "O": 0.95, "Hf": 0.0, "Rb": 0.01, "Tb": 0.0}, "lowest_empty_state_shares": {"Si": 0.02, "O": 0.48, "Hf": 0.47, "Rb": 0.01, "Tb": 0.02}, "threshold_shift_V": -1.379, "largest_force_left_eV_per_angstrom": 0.169, "dopants": {"Rb": {"effective_coordination_number": 5.7, "oxygen_bond_angstrom": 2.86, "share_of_its_oxygens_on_Si": 0.48, "share_of_its_oxygens_on_Hf": 0.56}, "Tb": {"effective_coordination_number": 5.15, "oxygen_bond_angstrom": 2.259, "share_of_its_oxygens_on_Si": 0.29, "share_of_its_oxygens_on_Hf": 0.76}}, "Si_O_Si_bridges": 44, "oxygens_on_one_Si": 8, "O_O_bonds": 0}, "structure_from_the_learned_potentials": {"cell_angstrom": [10.5, 10.5, 29.0], "elements": "Si O Si O O Si Si O Si O O O O Si O Si O O O O Si O Si O O Si Si Si O O O O Si O O Si O O O Si O O O Si O Si O O O O O O O Si Si O O O O O O O Si Si Si O Si O O Si O O O Hf O O O Hf Hf O Hf O O O O O O O O O O Hf O O O Hf O O O Hf O O O O O Hf O O O Hf O Hf O Hf Hf O Hf O O O O O Hf Hf O Hf Hf O O O Hf O Hf Hf O O Hf O O O Hf O Hf Hf O Rb Rb O Tb Tb Tb Rb O Rb O O O O O Tb", "tags": "0000110001101111111110100001111010101101010011010100110011100000000011001221112122121221222111111121221122212212212212111222111122122112212221111111111111111111", "positions_angstrom": [[4.75, 7.036, 8.468], [2.42, 5.132, 5.722], [0.911, 1.338, 5.987], [9.968, 1.146, 5.218], [8.254, 0.493, 11.749], [7.292, 5.573, 9.144], [4.015, 5.354, 6.1], [6.361, 6.863, 8.678], [9.177, 10.267, 5.651], [10.076, 8.048, 9.497], [5.577, 0.723, 11.65], [8.077, 5.046, 7.82], [1.167, 4.718, 14.706], [4.177, 0.533, 10.815], [6.213, 4.624, 9.879], [9.814, 8.123, 11.169], [6.026, 4.947, 12.689], [0.007, 6.678, 11.613], [4.53, 0.748, 9.235], [2.08, 8.646, 9.491], [1.482, 4.706, 9.184], [4.184, 5.686, 7.708], [3.088, 8.164, 10.705], [8.884, 2.545, 7.932], [4.571, 6.675, 5.311], [6.017, 2.934, 6.074], [1.333, 4.062, 6.315], [7.012, 1.329, 11.194], [2.642, 7.253, 11.898], [9.548, 4.425, 12.401], [3.723, 9.562, 11.233], [9.097, 10.41, 7.291], [3.0, 3.18, 11.364], [2.568, 8.235, 5.331], [2.962, 1.521, 11.28], [8.727, 3.839, 6.959], [0.04, 9.559, 11.636], [7.048, 1.208, 9.55], [7.56, 3.459, 5.87], [9.745, 5.314, 11.088], [10.188, 4.301, 6.322], [7.161, 2.876, 11.581], [1.618, 2.688, 5.481], [0.97, 7.788, 8.683], [1.509, 6.266, 8.778], [9.864, 0.531, 11.363], [4.386, 8.223, 7.407], [10.488, 1.613, 12.353], [6.209, 0.022, 7.326], [9.858, 0.79, 9.736], [0.701, 8.116, 7.149], [10.209, 9.089, 5.13], [2.619, 4.144, 10.142], [5.434, 4.282, 14.116], [6.171, 10.5, 5.696], [0.667, 1.459, 7.586], [8.389, 5.795, 10.304], [6.55, 4.376, 15.264], [4.261, 7.336, 9.933], [5.818, 1.536, 5.235], [7.659, 10.104, 5.121], [1.819, 3.884, 7.837], [4.148, 8.184, 5.785], [5.887, 1.155, 8.436], [1.2, 8.951, 5.845], [4.926, 4.071, 5.682], [9.696, 1.158, 8.177], [5.078, 9.391, 5.195], [0.066, 4.476, 9.941], [6.026, 4.016, 11.365], [1.77, 10.483, 5.856], [5.759, 2.565, 7.645], [8.346, 5.932, 18.862], [4.34, 2.465, 23.455], [0.34, 9.469, 21.867], [6.818, 4.18, 20.295], [6.318, 3.145, 17.835], [2.446, 5.924, 19.01], [7.006, 7.715, 22.352], [4.234, 5.265, 14.663], [4.343, 5.964, 23.454], [3.197, 0.716, 23.877], [1.12, 2.106, 17.944], [5.639, 7.714, 23.824], [9.416, 3.57, 19.278], [0.342, 5.967, 21.866], [5.591, 9.468, 21.868], [9.596, 8.173, 19.779], [0.387, 4.215, 23.821], [8.116, 2.465, 22.063], [8.119, 5.966, 22.061], [6.301, 5.958, 19.484], [6.846, 7.82, 20.22], [1.328, 1.974, 14.805], [4.286, 1.601, 19.123], [9.963, 5.36, 19.962], [1.858, 7.696, 20.204], [3.324, 2.597, 16.373], [8.447, 4.216, 23.874], [0.155, 2.097, 19.737], [5.588, 2.466, 21.868], [3.198, 7.716, 23.876], [0.362, 8.723, 17.382], [2.375, 4.73, 17.392], [0.337, 2.464, 21.864], [9.592, 2.464, 23.451], [3.196, 4.216, 23.879], [1.913, 7.923, 14.854], [5.638, 4.214, 23.824], [9.595, 9.464, 23.455], [6.973, 0.702, 20.136], [9.591, 5.964, 23.452], [0.39, 0.716, 23.824], [9.302, 7.409, 17.65], [1.755, 4.216, 22.351], [2.868, 9.466, 22.064], [2.26, 8.622, 16.628], [5.591, 5.965, 21.867], [2.325, 9.847, 18.372], [4.339, 5.293, 19.268], [1.608, 0.722, 20.293], [8.449, 0.717, 23.879], [4.342, 9.466, 23.453], [7.005, 0.716, 22.353], [3.274, 10.414, 16.12], [1.24, 3.472, 16.301], [0.217, 3.27, 13.572], [0.37, 6.133, 18.441], [2.866, 2.466, 22.066], [2.869, 5.964, 22.064], [6.017, 2.399, 19.613], [5.638, 0.717, 23.826], [1.755, 0.715, 22.349], [0.782, 9.364, 19.615], [1.372, 4.35, 20.191], [8.117, 9.466, 22.071], [1.757, 7.715, 22.35], [3.184, 7.259, 17.641], [8.448, 7.713, 23.878], [0.389, 7.717, 23.823], [7.004, 4.215, 22.35], [9.758, 3.312, 15.648], [8.046, 9.461, 19.619], [2.927, 1.165, 17.818], [8.9, 6.329, 16.126], [10.037, 10.153, 14.713], [4.481, 9.056, 19.591], [7.934, 8.931, 17.773], [8.05, 4.438, 16.812], [3.384, 1.469, 14.511], [4.636, 4.581, 16.955], [7.561, 9.036, 9.272], [9.665, 0.352, 19.483], [7.481, 6.958, 13.896], [6.201, 5.942, 17.538], [4.939, 2.766, 13.936], [4.592, 3.345, 11.327], [2.117, 3.619, 12.625], [8.338, 8.191, 11.66], [2.422, 6.198, 13.743]]}, "structure_after_r2SCAN": {"cell_angstrom": [10.5, 10.5, 29.0], "elements": "Si O Si O O Si Si O Si O O O O Si O Si O O O O Si O Si O O Si Si Si O O O O Si O O Si O O O Si O O O Si O Si O O O O O O O Si Si O O O O O O O Si Si Si O Si O O Si O O O Hf O O O Hf Hf O Hf O O O O O O O O O O Hf O O O Hf O O O Hf O O O O O Hf O O O Hf O Hf O Hf Hf O Hf O O O O O Hf Hf O Hf Hf O O O Hf O Hf Hf O O Hf O O O Hf O Hf Hf O Rb Rb O Tb Tb Tb Rb O Rb O O O O O Tb", "tags": "0000110001101111111110100001111010101101010011010100110011100000000011001221112122121221222111111121221122212212212212111222111122122112212221111111111111111111", "positions_angstrom": [[4.75, 7.036, 8.468], [2.42, 5.132, 5.722], [0.911, 1.338, 5.987], [9.968, 1.146, 5.218], [8.236, 0.531, 11.76], [7.273, 5.561, 9.133], [4.015, 5.354, 6.1], [6.361, 6.863, 8.678], [9.177, 10.267, 5.651], [10.08, 8.067, 9.487], [5.55, 0.767, 11.639], [8.077, 5.046, 7.82], [1.298, 4.887, 14.517], [4.182, 0.517, 10.766], [6.19, 4.568, 9.784], [9.801, 8.148, 11.16], [6.039, 5.143, 12.501], [-0.038, 6.692, 11.578], [4.538, 0.695, 9.189], [2.093, 8.684, 9.429], [1.422, 4.717, 9.172], [4.184, 5.686, 7.708], [3.072, 8.192, 10.653], [8.884, 2.545, 7.932], [4.571, 6.675, 5.311], [6.017, 2.934, 6.074], [1.333, 4.062, 6.315], [6.998, 1.37, 11.199], [2.536, 7.318, 11.829], [9.6, 4.389, 12.33], [3.769, 9.545, 11.199], [9.097, 10.41, 7.291], [2.983, 3.126, 11.348], [2.568, 8.235, 5.331], [2.941, 1.495, 11.104], [8.727, 3.839, 6.959], [0.031, 9.582, 11.62], [7.038, 1.226, 9.555], [7.56, 3.459, 5.87], [9.697, 5.334, 11.056], [10.188, 4.301, 6.322], [7.12, 2.918, 11.583], [1.618, 2.688, 5.481], [0.97, 7.788, 8.683], [1.53, 6.275, 8.767], [9.854, 0.566, 11.386], [4.386, 8.223, 7.407], [10.478, 1.626, 12.4], [6.209, 0.022, 7.326], [9.843, 0.822, 9.747], [0.701, 8.116, 7.149], [10.209, 9.089, 5.13], [2.442, 4.169, 10.262], [5.544, 4.618, 14.011], [6.171, 10.5, 5.696], [0.667, 1.459, 7.586], [8.313, 5.817, 10.328], [6.692, 4.827, 15.11], [4.242, 7.322, 9.928], [5.818, 1.536, 5.235], [7.659, 10.104, 5.121], [1.819, 3.884, 7.837], [4.148, 8.184, 5.785], [5.887, 1.155, 8.436], [1.2, 8.951, 5.845], [4.926, 4.071, 5.682], [9.696, 1.158, 8.177], [5.078, 9.391, 5.195], [-0.05, 4.548, 9.816], [5.993, 4.057, 11.308], [1.77, 10.483, 5.856], [5.759, 2.565, 7.645], [8.538, 6.291, 18.715], [4.57, 2.836, 23.328], [0.57, 9.84, 21.74], [7.024, 4.565, 20.165], [6.491, 3.561, 17.706], [2.642, 6.309, 18.912], [7.236, 8.086, 22.226], [4.358, 5.637, 14.535], [4.573, 6.335, 23.327], [3.427, 1.087, 23.75], [1.313, 2.511, 17.896], [5.869, 8.085, 23.698], [9.615, 3.944, 19.213], [0.572, 6.338, 21.74], [5.821, 9.839, 21.742], [9.79, 8.53, 19.675], [0.617, 4.586, 23.695], [8.346, 2.836, 21.937], [8.349, 6.337, 21.935], [6.494, 6.342, 19.351], [7.055, 8.189, 20.086], [1.303, 2.149, 14.96], [4.488, 2.011, 18.968], [10.148, 5.742, 19.863], [2.081, 8.068, 20.073], [3.391, 3.017, 16.246], [8.677, 4.587, 23.748], [0.328, 2.45, 19.656], [5.818, 2.838, 21.741], [3.429, 8.088, 23.749], [0.594, 9.086, 17.329], [2.522, 5.176, 17.237], [0.567, 2.836, 21.737], [9.822, 2.836, 23.325], [3.426, 4.587, 23.753], [2.007, 8.37, 14.806], [5.868, 4.586, 23.697], [9.825, 9.836, 23.328], [7.174, 1.088, 19.986], [9.821, 6.336, 23.325], [0.62, 1.088, 23.697], [9.51, 7.786, 17.545], [1.985, 4.587, 22.224], [3.099, 9.838, 21.938], [2.499, 9.045, 16.569], [5.821, 6.336, 21.74], [2.531, 10.254, 18.279], [4.529, 5.625, 19.129], [1.809, 1.103, 20.178], [8.679, 1.089, 23.752], [4.572, 9.837, 23.327], [7.235, 1.087, 22.227], [3.502, 10.814, 16.027], [1.361, 3.842, 16.277], [0.234, 3.339, 13.634], [0.558, 6.503, 18.338], [3.096, 2.838, 21.939], [3.099, 6.336, 21.938], [6.218, 2.794, 19.486], [5.869, 1.088, 23.699], [1.985, 1.086, 22.223], [0.985, 9.733, 19.511], [1.588, 4.755, 20.068], [8.347, 9.837, 21.944], [1.987, 8.087, 22.224], [3.415, 7.649, 17.535], [8.678, 8.084, 23.752], [0.619, 8.088, 23.696], [7.234, 4.587, 22.224], [9.845, 3.678, 15.583], [8.257, 9.84, 19.499], [3.113, 1.566, 17.694], [9.087, 6.782, 15.972], [10.145, 10.185, 14.703], [4.733, 9.51, 19.439], [8.166, 9.328, 17.65], [8.191, 4.86, 16.684], [3.393, 1.865, 14.376], [4.797, 4.983, 16.844], [7.547, 9.046, 9.289], [9.871, 0.705, 19.382], [7.229, 7.478, 13.983], [6.372, 6.378, 17.404], [5.083, 3.091, 13.939], [4.562, 3.365, 11.266], [2.261, 3.311, 12.758], [8.323, 8.242, 11.639], [2.462, 6.559, 13.816]]}, "notes_on_the_results": {"known_limit": "Where our DFT code holds a lanthanide's 4f shell in the core, it uses pslibrary's PAW files with an added f projector. That projector was set by agreement with VASP, so a repeat in VASP isn't wholly independent. "}, "run_times": ["melt and quench of 2 cells with the learned potential PET-MAD, 64 runs (160 atoms): 2,003 to 4,885 s each on 4 vCPUs (AMD EPYC, Intel Xeon).", "r²SCAN relaxation in our DFT code, 125 runs (160 atoms): 117 to 984 s each on 16 vCPUs (AMD EPYC, Intel Xeon).", "HSE06 single point in our DFT code, 4 runs (160 atoms): 508 to 634 s each on 16 vCPUs (AMD EPYC)."]}